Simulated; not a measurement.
{"formula": "MgCo4O8", "space_group": "C2/m", "property": "refractive index and optical absorption", "method": {"name": "r²SCAN+U by independent particles, moved to HSE06's gap, without excitons, local fields, phonons or spin–orbit coupling", "program": "dft", "known_error": "We have no test on magnets, and in our tests on 54 other crystals with direct gaps over 1.2 eV, it missed the refractive index measured below the gap by 3% on average."}, "notes": ["In a magnet one shift for all transitions is crude, and those within an ion's own shell, which colour many such crystals, are missing.", "The onsets share the error of HSE06's gap. In our tests on 44 magnetic insulators of 3d metals, HSE06 missed the measured gap, mostly an edge of absorption, by 0.7 eV on average, and was usually too wide.", "The remaining notes are on the crystal's structure and ground state.", "In our tests on oxides, the gap in r²SCAN with a U missed measured ones by 0.5 eV on average, and was about as often too wide as too narrow.", "r²SCAN+U can choose the wrong magnetic order, or give one to a crystal that really has none.", "With a U, an order of the d orbitals can distort a crystal far more than it really does."], "structure": {"cell": {"a": 9.672, "b": 5.593, "c": 5.794, "beta": 123.2}, "sites": [["Mg", "2a", 0, 0, 0], ["Co", "2c", 0, 0, 0.5], ["Co", "2d", 0, 0.5, 0.5], ["Co", "4f", 0.25, 0.25, 0.5], ["O", "4i", 0.2331, 0, 0.6928], ["O", "4i", 0.2616, 0, 0.2931], ["O", "8j", 0.0201, 0.2455, 0.295]], "relaxed_in": "r²SCAN+U (U = 2.3 eV on Co)", "starting_structure": "a calculated one from the Alexandria database"}, "values": {"refractive_index_at_long_wavelengths": 2.49, "electronic_permittivity": 6.2, "refractive_index_at_589_nm": 2.74, "refractive_index_at_589_nm_by_polarisation": {"nearly perpendicular to the ab plane": 2.34, "along b": 2.9, "at 3° from a": 2.95}, "birefringence_at_long_wavelengths": 0.45, "birefringence_at_589_nm": 0.608, "abbe_number": null, "onset_of_direct_absorption_at_1_per_μm_eV": 2.48, "onset_above_band_gap_eV": 0.12, "onset_of_direct_absorption_at_10_per_μm_eV": 3.01, "direct_absorption_at_589_nm_per_μm": 0, "efficiency_of_an_ideal_solar_cell_0.5_μm_thick_by_direct_absorption_percent": 12.2}, "ground_state": {"method": "r²SCAN+U", "program": "dft", "energy_above_hull_meV_per_atom": 97, "magnetic_order": "antiferromagnetic"}, "notes_on_the_results": {"notes": ["Every transition is moved up by 0.97 eV, which makes the least direct gap 2.41 eV, as in HSE06. The band gap in HSE06 is 2.36 eV, and without phonons nothing is absorbed between the two.", "The transition across r²SCAN+U's least direct gap is forbidden or nearly so: its Kane energy 2|p|²/m is under 0.01 eV. The first transition at that point whose mean Kane energy is 1 eV or more lies 2.58 eV higher.", "Some polarisation reaches 1 per μm at 2.46 eV, and at 2.74 eV all of them do, a spread of 0.28 eV. The first polarisation lies at 22° from a and the last nearly perpendicular to the ab plane, 71° apart.", "Up to 9 eV, the mean ε₂, smoothed by 0.1 eV, has peaks of 5.1 at 3.3 eV and 8.5 at 5.5 eV.", "The mean index rises by 0.3740 from 656 to 486 nm, for an Abbe number of 4.7, which doesn't count, since the crystal absorbs at or near those wavelengths.", "Sunlight (AM1.5G) offers 8.1 mA/cm² above the band gap of 2.36 eV, of which a film 500 nm thick on a mirror, with no reflection at its front, absorbs 6.5. With only the radiative loss of a perfect absorber with that gap, a film's efficiency would be 12.2%.", "The remaining notes are on the crystal's structure and ground state.", "The crystal's structure is within 0.1 Å of space group R-3m.", "The crystal's relaxation began in space group R-3m with 13 atoms in the primitive cell, and didn't keep that symmetry."]}, "run_times": {"this_property": ["HSE06 single point with band energies (26 atoms, 32 k-points, bands at 5 k-points, spin-polarised): 3.5 min on 16 vCPUs (AMD EPYC).", "r²SCAN+U single point with independent-particle optics (26 atoms, 180 k-points, 230 bands, k·p interpolation between the k-points, spin-polarised): 5.9 min on 16 vCPUs (AMD EPYC).", "r²SCAN+U single point with independent-particle optics, with its SCF unconverged, 2 runs (26 atoms, 180 k-points, 1 k-point for the optics, 72 empty bands, spin-polarised): 8.0 to 16 min each on 16 vCPUs (AMD EPYC).", "r²SCAN+U single point with independent-particle optics (26 atoms, 180 k-points, 1 k-point for the optics, 72 empty bands, spin-polarised): 16 min on 32 vCPUs (Intel Xeon).", "Together these used 18 vCPU-hours."]}}